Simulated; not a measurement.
{"material": "YGa₂ on 3C-SiC(001)", "family": "contacts to silicon carbide", "design": {"semiconductor": "3C-SiC", "face": "(001)", "contact": "YGa2"}, "name": "YGa₂ on 3C-SiC(001)", "semiconductor": "3C-SiC", "semiconductor_face": "(001)", "contact": "YGa2", "contact_structure": "relaxed from COD 1523117", "contact_space_group": "P6/mmm", "spin": "none, so any magnetic order is left out", "terminating_element": null, "segregated_element": null, "method": "Periodic cells of alternating semiconductor and contact, each with two interfaces and its own orientation of the contact, which takes the strain. The learned potential PET-MAD chose each cell's endings and arrangement. Our DFT code then relaxed all but the semiconductor's middle in r²SCAN (PAW, 480 eV). A barrier joins r²SCAN's Fermi level to the bulk's HSE06 band edges through the electrostatic potential in that middle, with spin–orbit coupling in the valence edge. It and the interface energy are means of the cell's two interfaces. The interface energy is against the bulk semiconductor and the strained contact, whose strain energy is the learned potential's, at the chemical potentials given, which are in the middle of any range that is left free, and against the pure element for any added atoms. That with no reservoir has each cell at the potentials that favour it least, of those that the two crystals allow. A relaxation has settled once its forces are under 0.12 eV/Å and the next step promises under 0.03 eV, or once they are under 0.35 eV/Å and two steps have gained under 0.03 eV.", "check_against_measurements": {"summary": "This method failed its comparison with measurements on such contacts. Against 8 published barriers of cleanly laid or reacted contacts on bare 6H-SiC, it was 0.39 eV off (root mean square), and 0.18 eV too high on average. Seven more, on oxygen-covered 3C-SiC, were 0.71 eV too low. Over all 15, the difference between two contacts was 0.51 eV off, which is worse than the 0.41 eV of predicting none, and had the right sign in only 12 of 23 pairs that differ by 0.2 eV or more. Most compounds, and interface energies, are unchecked. The calculated gaps are 0.11 to 0.14 eV under the measured ones in Hara's thesis (Kyoto University). So these values are this method's, and aren't known to be a real contact's.", "properties": {}}, "notes": ["with one cell, the barrier is that of the arrangement found, and another search could give a different one", "every interface is clean and at 0 K; the search lets the outer 3 to 4 Å of each crystal mix, which for a reactive metal can take up most or all of the contact, as that may be only 11 Å thick", "the search is short and can miss the lowest arrangement, and the barriers have no image lowering or band bending", "the k-mesh is shifted to leave out the zone's centre, so states at a band's very edge aren't sampled; a negative barrier means that the Fermi level lies in the band, and its size is rough", "VASP supplied the band edges' small steps from the k-mesh to the true extrema, and the spin–orbit shift"], "electron_barrier_eV": 0.54, "hole_barrier_eV": 1.68, "hse06_band_gap_eV": 2.22, "interface_energy_J_per_m2": 1.38, "interface_energy_with_no_reservoir_J_per_m2": 1.68, "values_are": "means over the cells", "cells_without_a_result": 0, "barrier_standard_error_eV": 0.27, "barrier_standard_error_is": "from the 0.27 eV by which such a contact's cells usually scatter", "chemical_potentials_against_the_elements_eV": {"Si": -0.36, "C": -0.36, "Y": -1.18, "Ga": -0.59}, "cells": [{"contact_face": "(10-10)", "contact_strains_percent": [5.2, 4.3], "area_angstrom2": 37.9, "formula": "C36Ga16Si40Y8", "electron_barrier_eV": 0.54, "hole_barrier_eV": 1.68, "interface_energy_J_per_m2": 1.38, "k_mesh": [4, 4, 1], "largest_force_eV_per_angstrom": 0.092, "relaxation_settled": true, "thickest_mixed_layer_angstrom": 0.0, "contact_atoms": 24, "contact_atoms_over_3.6_angstrom_from_the_semiconductors": 16, "structure_from_the_learned_potential": {"lattice_angstrom": [[6.157, 0.0, 0.0], [0.0, 6.157, 0.0], [-1.418, -1.618, 35.874]], "species": ["Ga", "Ga", "Y", "Y", "Ga", "Ga", "Si", "Si", "Si", "Si", "C", "C", "C", "C", "Si", "Si", "Si", "Si", "C", "C", "C", "C", "Si", "Si", "Si", "Si", "C", "C", "C", "C", "Si", "Si", "Si", "Si", "C", "C", "C", "C", "Si", "Si", "Si", "Si", "C", "C", "C", "C", "Si", "Si", "Si", "Si", "C", "C", "C", "C", "Si", "Si", "Si", "Si", "C", "C", "C", "C", "Si", "Si", "Si", "Si", "C", "C", "C", "C", "Si", "Si", "Si", "Si", "C", "C", "C", "C", "Si", "Si", "Si", "Si", "Ga", "Ga", "Y", "Y", "Ga", "Ga", "Ga", "Ga", "Y", "Y", "Ga", "Ga", "Ga", "Ga", "Y", "Y", "Ga", "Ga"], "cartesian_positions_angstrom": [[2.893, 4.817, -14.366], [5.972, 1.738, -14.366], [6.084, 4.65, -13.23], [3.005, 1.572, -13.23], [3.092, 4.536, -12.018], [0.014, 1.457, -12.018], [1.295, 4.621, -10.354], [4.374, 1.542, -10.354], [4.874, 4.628, -10.343], [1.795, 1.549, -10.342], [4.616, 3.084, -9.267], [1.537, 6.162, -9.266], [1.537, 3.084, -9.262], [4.616, 0.006, -9.262], [3.079, 3.106, -8.173], [-0.001, 3.06, -8.173], [-0.0, 0.027, -8.172], [3.078, 6.139, -8.173], [3.077, 1.543, -7.098], [-0.001, 4.621, -7.097], [-0.001, 1.544, -7.07], [3.078, 4.622, -7.071], [4.621, 4.62, -5.99], [1.535, 4.62, -5.99], [4.613, 1.541, -5.991], [1.543, 1.541, -5.99], [1.539, 0.002, -4.901], [1.539, 3.08, -4.902], [4.618, 0.002, -4.902], [4.618, 3.08, -4.902], [3.079, 3.079, -3.81], [3.079, 0.0, -3.81], [6.157, 3.079, -3.81], [6.157, 0.0, -3.81], [3.079, 4.618, -2.721], [3.079, 1.539, -2.721], [6.157, 4.618, -2.721], [6.157, 1.539, -2.721], [4.618, 1.539, -1.633], [4.618, 4.618, -1.633], [1.539, 1.539, -1.633], [1.539, 4.618, -1.633], [4.618, 3.079, -0.544], [4.618, 0.0, -0.544], [1.539, 3.079, -0.544], [1.539, 0.0, -0.544], [0.0, 0.0, 0.544], [0.0, 3.079, 0.544], [3.079, 0.0, 0.544], [3.079, 3.079, 0.544], [0.0, 1.539, 1.633], [0.0, 4.618, 1.633], [3.079, 1.539, 1.633], [3.079, 4.618, 1.633], [1.539, 4.618, 2.721], [1.539, 1.539, 2.721], [4.618, 4.618, 2.721], [4.618, 1.539, 2.721], [1.539, 0.0, 3.81], [1.539, 3.079, 3.81], [4.618, 0.0, 3.81], [4.618, 3.079, 3.81], [3.079, 3.072, 4.899], [3.079, 0.002, 4.899], [6.158, 3.081, 4.899], [6.157, -0.006, 4.899], [3.079, 4.616, 5.979], [6.158, 1.537, 5.979], [3.079, 1.537, 6.005], [6.157, 4.616, 6.005], [1.518, 1.535, 7.082], [4.596, 4.614, 7.082], [1.562, 4.615, 7.082], [4.64, 1.536, 7.082], [1.539, 3.076, 8.172], [4.617, 6.154, 8.172], [4.619, 3.076, 8.175], [1.54, -0.003, 8.175], [3.076, 2.819, 9.251], [6.154, 5.898, 9.251], [0.003, 3.321, 9.261], [3.081, 0.242, 9.261], [3.111, 4.608, 10.923], [0.032, 1.53, 10.923], [3.073, 1.585, 12.15], [-0.006, 4.663, 12.15], [3.018, 4.696, 13.279], [6.097, 1.618, 13.28], [1.539, 3.101, 14.454], [4.618, 0.022, 14.454], [1.529, 0.041, 15.622], [4.608, 3.12, 15.622], [1.647, 3.0, 16.854], [4.725, -0.079, 16.854], [2.957, 4.768, 17.956], [-0.122, 1.689, 17.956], [3.109, 1.543, 19.168], [0.03, 4.622, 19.168], [3.264, 4.479, 20.338], [0.185, 1.401, 20.338]]}, "structure_relaxed_in_r2scan": {"lattice_angstrom": [[6.157, 0.0, 0.0], [0.0, 6.157, 0.0], [-1.481, -1.582, 35.896]], "species": ["Ga", "Ga", "Y", "Y", "Ga", "Ga", "Si", "Si", "Si", "Si", "C", "C", "C", "C", "Si", "Si", "Si", "Si", "C", "C", "C", "C", "Si", "Si", "Si", "Si", "C", "C", "C", "C", "Si", "Si", "Si", "Si", "C", "C", "C", "C", "Si", "Si", "Si", "Si", "C", "C", "C", "C", "Si", "Si", "Si", "Si", "C", "C", "C", "C", "Si", "Si", "Si", "Si", "C", "C", "C", "C", "Si", "Si", "Si", "Si", "C", "C", "C", "C", "Si", "Si", "Si", "Si", "C", "C", "C", "C", "Si", "Si", "Si", "Si", "Ga", "Ga", "Y", "Y", "Ga", "Ga", "Ga", "Ga", "Y", "Y", "Ga", "Ga", "Ga", "Ga", "Y", "Y", "Ga", "Ga"], "cartesian_positions_angstrom": [[3.013, 4.686, -14.409], [6.091, 1.607, -14.409], [6.139, 4.623, -13.233], [3.06, 1.544, -13.233], [3.077, 4.604, -12.037], [-0.002, 1.525, -12.037], [1.318, 4.623, -10.366], [4.397, 1.544, -10.366], [4.837, 4.619, -10.364], [1.758, 1.54, -10.364], [4.615, 3.081, -9.274], [1.536, 6.16, -9.273], [1.537, 3.081, -9.276], [4.615, 0.002, -9.276], [3.076, 3.105, -8.178], [-0.002, 3.056, -8.178], [-0.002, 0.027, -8.178], [3.076, 6.134, -8.178], [3.077, 1.541, -7.1], [-0.002, 4.619, -7.099], [-0.002, 1.541, -7.071], [3.077, 4.62, -7.071], [4.621, 4.62, -5.993], [1.533, 4.62, -5.993], [4.611, 1.541, -5.993], [1.543, 1.541, -5.993], [1.539, 0.002, -4.901], [1.539, 3.08, -4.902], [4.618, 0.002, -4.902], [4.617, 3.08, -4.902], [3.079, 3.079, -3.81], [3.079, 0.0, -3.81], [6.157, 3.079, -3.81], [6.157, 0.0, -3.81], [3.079, 4.618, -2.721], [3.079, 1.539, -2.721], [6.157, 4.618, -2.721], [6.157, 1.539, -2.721], [4.618, 1.539, -1.633], [4.618, 4.618, -1.633], [1.539, 1.539, -1.633], [1.539, 4.618, -1.633], [4.618, 3.079, -0.544], [4.618, 0.0, -0.544], [1.539, 3.079, -0.544], [1.539, 0.0, -0.544], [0.0, 0.0, 0.544], [0.0, 3.079, 0.544], [3.079, 0.0, 0.544], [3.079, 3.079, 0.544], [0.0, 1.539, 1.633], [0.0, 4.618, 1.633], [3.079, 1.539, 1.633], [3.079, 4.618, 1.633], [1.539, 4.618, 2.721], [1.539, 1.539, 2.721], [4.618, 4.618, 2.721], [4.618, 1.539, 2.721], [1.539, 0.0, 3.81], [1.539, 3.079, 3.81], [4.618, 0.0, 3.81], [4.618, 3.079, 3.81], [3.079, 3.073, 4.902], [3.079, 0.004, 4.902], [6.157, 3.083, 4.902], [6.158, -0.006, 4.902], [3.08, 4.616, 5.98], [6.158, 1.538, 5.98], [3.08, 1.538, 6.008], [6.158, 4.617, 6.009], [1.516, 1.538, 7.086], [4.595, 4.616, 7.086], [1.566, 4.615, 7.087], [4.644, 1.537, 7.086], [1.541, 3.076, 8.184], [4.62, 6.154, 8.184], [4.622, 3.076, 8.181], [1.543, -0.002, 8.182], [3.084, 2.854, 9.27], [6.163, 5.933, 9.27], [0.002, 3.291, 9.278], [3.08, 0.213, 9.277], [3.083, 4.609, 10.948], [0.005, 1.53, 10.948], [3.069, 1.566, 12.134], [-0.009, 4.645, 12.134], [3.101, 4.601, 13.322], [6.179, 1.522, 13.322], [1.489, 3.136, 14.437], [4.567, 0.058, 14.437], [1.548, 0.006, 15.636], [4.627, 3.084, 15.636], [1.639, 2.991, 16.849], [4.718, -0.088, 16.849], [3.015, 4.694, 17.954], [-0.064, 1.616, 17.954], [3.111, 1.52, 19.175], [0.032, 4.598, 19.175], [3.185, 4.527, 20.365], [0.107, 1.448, 20.365]]}}], "notes_on_the_results": {"notes": ["the search could add or remove atoms at the chemical potentials given, as if from a reservoir, and the interface energy includes what that gained; had the two crystals been their only source, with pure elements left over, the same cells would give 1.68 J/m², or less if those elements reacted in turn"]}, "run_times": ["structure search with the learned potential PET-MAD (100 atoms): 482 s on 16 vCPUs (AMD EPYC).", "r²SCAN relaxation in our DFT code (100 atoms): 104 s on 16 vCPUs (Intel Xeon).", "r²SCAN single point in our DFT code (100 atoms): 236 s on 16 vCPUs (Intel Xeon)."]}